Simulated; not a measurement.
{"formula": "K3DyY2O6", "space_group": "C2/m", "property": "effective masses", "method": {"name": "r²SCAN without spin–orbit coupling or phonons, as the bare bands' conductivity masses, averaged over each edge's carriers at 300 K", "program": "Our DFT code and BoltzTraP2 26.3.1", "known_error": "We have no test with 4f electrons in the core, and in our tests against HSE06 with spin–orbit coupling, r²SCAN's mean masses were 8% off for the electrons of 12 semiconductors and 13% off for the holes of nine, which were mostly too light."}, "notes": ["A carrier's mass is the harmonic mean over directions.", "The distance to the next band is the least at one k-point, among the states within 0.1 eV of the edge.", "Real 4f levels, which are left out, can lie within the gap, and then take the place of a band edge.", "Coordinates of k are in the reciprocal axes of the conventional cell.", "The remaining notes are on the crystal's structure and ground state.", "Dy is calculated as trivalent, with its 4f electrons held in the core, so their moment and levels are left out. Its PAW file is pslibrary's, regenerated with an added f projector that was set by agreement with VASP.", "The gap in r²SCAN is usually too narrow, but the 4f levels that are left out, above all Pr's and Tb's, can really lie inside a wide gap, and make the real one narrower still."], "structure": {"cell": {"a": 5.984, "b": 10.365, "c": 6.508, "beta": 107.85}, "sites": [["K", "2a", 0, 0, 0], ["K", "4g", 0, 0.3334, 0], ["Dy", "2d", 0, 0.5, 0.5], ["Y", "4h", 0, 0.1667, 0.5], ["O", "4i", 0.2289, 0, 0.6863], ["O", "8j", 0.2287, 0.3334, 0.6863]], "relaxed_in": "r²SCAN", "starting_structure": "a calculated one from the Alexandria database"}, "values": {"electron_mass_mₑ": 0.69, "electron_masses_by_direction_mₑ": {"at 2° from the normal to the ab plane": 0.68, "across that direction": 0.69}, "electron_density_of_states_mass_mₑ": 1.5, "effective_density_of_conduction_states_at_300_K_per_cm3": 4.8e+19, "conduction_bottom_at": "zone-boundary point k = (0, 1, 0)", "distance_to_the_next_conduction_band_eV": 0.69, "hole_mass_mₑ": 2.3, "hole_masses_by_direction_mₑ": {"along a": 1.7, "along b": 1.8, "normal to the ab plane": 7.0}, "hole_density_of_states_mass_mₑ": 4.8, "effective_density_of_valence_states_at_300_K_per_cm3": 2.6e+20, "valence_top_at": "Γ", "distance_to_the_next_valence_band_eV": 0.0}, "ground_state": {"method": "r²SCAN", "program": "our DFT code", "energy_above_hull_meV_per_atom": 0, "magnetic_order_without_4f_moments": "none"}, "notes_on_the_results": {"notes": ["Two bands meet at the valence top, to within 5 meV."]}, "run_times": {"this_property": ["Our DFT code, r²SCAN single point with band energies (12 atoms, 48 k-points, bands at 84 k-points): 34 s on 4 vCPUs (Intel Xeon).", "Our DFT code, r²SCAN single point with band energies, 4 runs (12 atoms, 48 k-points): from 9 s (bands at 320 k-points) to 16 s (bands at 296 k-points) on 16 vCPUs (Intel Xeon), summing to 49 s.", "BoltzTraP2, band interpolation and Boltzmann transport (12 atoms, 8 bands, 600 irreducible k-points): 8 s on 4 vCPUs (AMD EPYC).", "Together these used 16 vCPU-minutes."]}}